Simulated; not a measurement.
{"material": "amorphous SiO₂/largely crystalline HfO₂ with an oxide layer of 75% Te and 25% Ga", "family": "dipole layers between amorphous silica and largely crystalline hafnia", "design": {"dopant": "Ga", "codopant": "Te", "share": 75}, "added_cations_1e14_per_cm2": {"Ga": 1.81, "Te": 5.44}, "method": "Learned potentials made this structure. NEP89 quenched the two films, and PET-MAD relaxed them, and then, with every mass set to 25 u, melted the middle of the stack at 5000 K, held it at 3200 K for 4.5 ps, cooled it to 1400 K in 9 ps and then to 100 K, and relaxed it. r²SCAN at 500 eV (PAW, Γ point, dipole correction) then relaxed it for up to 12 steps, towards 0.12 eV/Å. Atoms tagged 0 stayed where the potentials put them, and those tagged 2 moved as one body. The undoped stacks' and crystalline oxides' values were calculated beforehand in the DFT code, with the same PAW files. A threshold shift is the vacuum step of a blank, which is the same stack with a layer of HfO₂, less this stack's.", "check_against_measurements": "This method missed its check: for six elements, differences between mean shifts were 0.32 V off, where 0.25 was allowed and predicting no change gives 0.44. That supports a large change's direction, and not its size. The other quantities are unchecked. No measured shift was compared for Ga. No measured shift was compared for Te.", "limits": "There is no silicon channel, gate metal or fixed charge, and the layer was put at the interface by hand. The potentials have no explicit long-range electrostatics. PET-MAD's energies favour large dipoles more than r²SCAN's do, so it probably exaggerates differences between layers. The slab's free faces can set its gap. The melt's height is fixed by an assumed volume for each oxide, which the added thickness mostly repeats.", "note": "This is one small glass. Its step scatters from glass to glass by 0.6 to 1.2 V, depending on the layer, so only the mean of many is a prediction. A state's shares are as the DFT code divides it among the atoms, and another division would give other shares.", "zero_of_the_shifts": "The blank only adds HfO₂ to HfO₂, which should shift nothing, yet its vacuum step lies 0.26 ± 0.05 V from that of the stack with no layer, for an unknown cause. So the zero of these shifts is unsure by about that much, and those from the blank were mostly more negative than the measured ones.", "threshold_shift_of_all_cells_V": {"mean": -0.64, "standard_error": 0.068, "cells": 127, "mean_from_the_stack_with_no_layer": -0.374}, "r2SCAN": {"vacuum_step_hafnia_less_silica_eV": -0.355, "slab_gap_eV": 2.996, "highest_filled_state_shares": {"O": 0.95, "Si": 0.0, "Hf": 0.05, "Te": 0.0, "Ga": 0.0}, "lowest_empty_state_shares": {"O": 0.43, "Si": 0.01, "Hf": 0.01, "Te": 0.55, "Ga": 0.0}, "threshold_shift_V": -1.23, "largest_force_left_eV_per_angstrom": 0.073, "dopants": {"Ga": {"effective_coordination_number": 4.64, "oxygen_bond_angstrom": 1.911, "share_of_its_oxygens_on_Si": 0.0, "share_of_its_oxygens_on_Hf": 0.5}, "Te": {"effective_coordination_number": 3.04, "oxygen_bond_angstrom": 1.883, "share_of_its_oxygens_on_Si": 0.06, "share_of_its_oxygens_on_Hf": 0.44}}, "Si_O_Si_bridges": 48, "oxygens_on_one_Si": 1, "O_O_bonds": 0}, "structure_from_the_learned_potentials": {"cell_angstrom": [10.5, 10.5, 30.0], "elements": "O O Si O O O O Si O O O Si O O O Si O Si Si O O O O O O O Si O Si Si O O O Si O O Si O Si O Si O O O O Si O O Si O Si O O O O Si O O Si O O Si Si O O Si Si O Si Si O O O Hf O Hf O Hf Hf Hf Hf Hf O O O O O Hf O O O O O O O Hf O Hf O Hf O Hf O O Hf O Hf O Hf O O O Hf O O O O Hf O O O O O Hf O Hf Hf O O O Hf O Hf O O O O Hf O Hf O O O O Te Te Ga O O O Te O O O Te Ga O O Te O O O Te O O O O", "tags": "01110110011110011111010011011001010100000110011000001100011110110000110111122212122222121112121122212221112212111122212212121121121111112222212111111111111111111111111", "positions_angstrom": [[8.967, 6.445, 8.396], [10.101, 10.393, 12.881], [1.341, 3.442, 12.003], [5.062, 6.695, 10.015], [9.405, 0.626, 8.282], [8.488, 6.047, 12.664], [9.14, 4.909, 10.456], [9.169, 3.607, 6.527], [5.308, 5.463, 5.568], [2.624, 4.114, 12.63], [8.145, 8.733, 12.795], [7.674, 7.349, 12.097], [3.671, 7.798, 11.924], [7.286, 8.563, 8.16], [1.901, 3.538, 7.809], [0.879, 0.4, 12.025], [8.508, 10.468, 10.784], [2.014, 4.333, 9.188], [9.685, 10.331, 9.655], [2.89, 9.431, 9.915], [4.008, 9.13, 7.649], [3.591, 4.729, 9.378], [6.119, 5.39, 8.001], [0.86, 5.498, 9.069], [4.631, 10.35, 11.604], [7.587, 0.908, 13.031], [3.455, 10.267, 8.644], [8.248, 3.309, 12.219], [3.356, 9.329, 11.46], [6.698, 5.622, 6.449], [3.082, 10.198, 5.487], [0.52, 0.336, 10.434], [2.336, 0.606, 7.82], [8.56, 10.25, 12.399], [7.866, 4.524, 6.102], [1.175, 1.904, 12.5], [9.377, 0.523, 6.655], [7.292, 7.122, 6.093], [1.704, 3.716, 6.206], [3.676, 7.601, 5.353], [1.979, 0.696, 6.226], [2.124, 9.902, 12.367], [6.111, 7.252, 12.436], [3.804, 6.419, 7.533], [4.608, 0.813, 9.167], [4.24, 3.632, 12.651], [6.435, 1.749, 10.831], [8.884, 2.026, 6.203], [8.414, 7.812, 9.07], [9.402, 3.874, 8.112], [4.685, 5.792, 8.724], [0.396, 0.261, 6.078], [1.461, 3.4, 10.386], [8.584, 4.297, 15.11], [2.661, 4.949, 5.643], [9.754, 5.168, 9.017], [0.123, 4.007, 5.845], [0.094, 4.348, 12.541], [7.033, 2.262, 12.249], [4.732, 5.16, 12.187], [7.812, 7.469, 10.511], [7.172, 8.71, 6.526], [9.102, 4.664, 12.029], [4.03, 2.431, 11.456], [8.358, 9.813, 6.157], [4.127, 9.036, 6.032], [3.829, 6.07, 5.95], [2.122, 2.226, 5.65], [4.836, 6.666, 11.627], [4.894, 1.24, 10.737], [5.762, 9.239, 5.86], [9.727, 8.758, 9.265], [0.028, 8.847, 17.055], [7.24, 3.178, 19.351], [7.373, 4.447, 20.941], [3.806, 9.414, 23.112], [0.305, 5.533, 24.592], [2.054, 1.578, 24.215], [0.284, 3.276, 19.327], [7.302, 4.17, 23.122], [3.771, 8.414, 19.221], [2.055, 6.83, 24.22], [9.045, 5.581, 22.64], [7.307, 7.978, 24.647], [9.042, 0.33, 22.629], [0.304, 7.976, 24.643], [3.781, 9.693, 20.961], [0.304, 4.167, 23.117], [7.35, 9.7, 20.905], [10.31, 1.163, 16.26], [5.578, 2.052, 18.962], [5.557, 8.3, 22.831], [3.784, 3.532, 17.073], [2.053, 5.58, 22.637], [7.265, 6.974, 20.801], [0.344, 8.403, 19.268], [7.302, 2.725, 24.645], [7.304, 9.416, 23.112], [9.051, 3.054, 22.828], [9.047, 5.948, 20.533], [9.053, 8.3, 22.828], [0.303, 9.415, 23.114], [7.299, 0.283, 24.586], [8.656, 9.589, 15.346], [7.183, 8.408, 19.29], [0.254, 9.672, 20.94], [9.05, 1.58, 24.214], [5.552, 3.054, 22.831], [2.035, 0.494, 20.505], [5.556, 5.582, 22.638], [0.319, 6.982, 20.781], [9.147, 9.976, 18.871], [3.913, 3.33, 19.225], [5.862, 3.029, 13.046], [3.806, 0.28, 24.585], [2.056, 3.051, 22.826], [0.304, 2.724, 24.638], [9.046, 0.67, 20.529], [5.551, 0.331, 22.627], [3.805, 7.975, 24.642], [0.229, 4.465, 20.99], [2.054, 8.301, 22.828], [2.042, 9.696, 19.015], [5.556, 6.829, 24.225], [2.01, 7.199, 18.929], [5.522, 5.888, 20.547], [5.552, 1.576, 24.215], [5.887, 4.976, 15.654], [1.786, 1.858, 18.408], [0.296, 0.283, 24.585], [5.502, 0.603, 20.464], [5.554, 4.538, 19.055], [2.048, 5.858, 20.524], [5.513, 7.254, 19.02], [2.366, 0.1, 16.019], [0.412, 1.723, 20.679], [7.301, 5.534, 24.602], [9.053, 6.831, 24.224], [3.801, 2.723, 24.644], [3.804, 4.167, 23.119], [2.051, 0.328, 22.632], [3.864, 4.442, 20.984], [3.804, 5.533, 24.594], [3.757, 6.984, 20.752], [3.17, 9.026, 15.475], [6.851, 9.685, 15.921], [9.284, 10.436, 17.082], [2.088, 4.359, 19.168], [7.609, 3.643, 17.297], [7.19, 8.362, 17.166], [10.29, 7.756, 15.534], [10.207, 6.201, 16.545], [9.035, 2.162, 19.085], [9.208, 4.722, 18.881], [3.969, 4.763, 15.711], [9.319, 4.625, 16.93], [7.26, 1.698, 20.794], [7.435, 0.681, 16.908], [1.436, 2.024, 16.52], [9.016, 7.433, 19.082], [4.014, 3.423, 14.408], [3.867, 8.365, 17.048], [7.021, 3.361, 15.526], [1.731, 7.744, 15.184], [0.326, 3.565, 17.174], [5.488, 9.753, 19.019], [3.647, 1.728, 20.489]]}, "structure_after_r2SCAN": {"cell_angstrom": [10.5, 10.5, 30.0], "elements": "O O Si O O O O Si O O O Si O O O Si O Si Si O O O O O O O Si O Si Si O O O Si O O Si O Si O Si O O O O Si O O Si O Si O O O O Si O O Si O O Si Si O O Si Si O Si Si O O O Hf O Hf O Hf Hf Hf Hf Hf O O O O O Hf O O O O O O O Hf O Hf O Hf O Hf O O Hf O Hf O Hf O O O Hf O O O O Hf O O O O O Hf O Hf Hf O O O Hf O Hf O O O O Hf O Hf O O O O Te Te Ga O O O Te O O O Te Ga O O Te O O O Te O O O O", "tags": "01110110011110011111010011011001010100000110011000001100011110110000110111122212122222121112121122212221112212111122212212121121121111112222212111111111111111111111111", "positions_angstrom": [[8.967, 6.445, 8.396], [10.11, 10.364, 12.871], [1.358, 3.426, 12.013], [5.061, 6.696, 10.01], [9.405, 0.626, 8.282], [8.485, 6.017, 12.651], [9.148, 4.89, 10.452], [9.169, 3.607, 6.527], [5.308, 5.463, 5.568], [2.642, 4.062, 12.671], [8.152, 8.707, 12.798], [7.678, 7.327, 12.099], [3.675, 7.786, 11.921], [7.286, 8.563, 8.16], [1.901, 3.538, 7.809], [0.882, 0.383, 12.017], [8.519, 10.445, 10.784], [2.015, 4.334, 9.19], [9.689, 10.324, 9.653], [2.901, 9.423, 9.91], [4.008, 9.13, 7.649], [3.592, 4.728, 9.366], [6.119, 5.39, 8.001], [0.86, 5.498, 9.069], [4.65, 10.327, 11.596], [7.592, 0.88, 13.025], [3.455, 10.267, 8.644], [8.288, 3.266, 12.204], [3.369, 9.317, 11.456], [6.698, 5.622, 6.449], [3.082, 10.198, 5.487], [0.529, 0.32, 10.423], [2.336, 0.606, 7.82], [8.567, 10.222, 12.403], [7.866, 4.524, 6.102], [1.16, 1.889, 12.484], [9.377, 0.523, 6.655], [7.292, 7.122, 6.093], [1.704, 3.716, 6.206], [3.676, 7.601, 5.353], [1.979, 0.696, 6.226], [2.137, 9.9, 12.353], [6.114, 7.224, 12.435], [3.804, 6.419, 7.533], [4.608, 0.813, 9.167], [4.269, 3.605, 12.66], [6.455, 1.721, 10.819], [8.884, 2.026, 6.203], [8.414, 7.812, 9.07], [9.402, 3.874, 8.112], [4.685, 5.792, 8.724], [0.396, 0.261, 6.078], [1.486, 3.404, 10.395], [8.637, 4.342, 15.155], [2.661, 4.949, 5.643], [9.754, 5.168, 9.017], [0.123, 4.007, 5.845], [0.115, 4.346, 12.534], [7.056, 2.236, 12.238], [4.721, 5.141, 12.165], [7.819, 7.468, 10.511], [7.172, 8.71, 6.526], [9.117, 4.64, 12.027], [4.048, 2.406, 11.457], [8.358, 9.813, 6.157], [4.127, 9.036, 6.032], [3.829, 6.07, 5.95], [2.122, 2.226, 5.65], [4.836, 6.649, 11.626], [4.912, 1.222, 10.738], [5.762, 9.239, 5.86], [9.731, 8.754, 9.245], [0.064, 8.902, 17.085], [7.264, 3.232, 19.408], [7.41, 4.511, 20.984], [3.832, 9.483, 23.162], [0.331, 5.601, 24.641], [2.08, 1.646, 24.265], [0.312, 3.331, 19.364], [7.328, 4.239, 23.172], [3.795, 8.469, 19.291], [2.081, 6.898, 24.27], [9.071, 5.649, 22.69], [7.333, 8.046, 24.696], [9.068, 0.398, 22.678], [0.33, 8.044, 24.692], [3.814, 9.759, 21.01], [0.33, 4.235, 23.167], [7.388, 9.768, 20.945], [10.322, 1.192, 16.266], [5.614, 2.104, 19.007], [5.583, 8.368, 22.881], [3.876, 3.56, 17.081], [2.079, 5.648, 22.686], [7.288, 7.038, 20.855], [0.373, 8.455, 19.326], [7.328, 2.794, 24.694], [7.33, 9.484, 23.162], [9.077, 3.122, 22.878], [9.074, 6.011, 20.586], [9.08, 8.368, 22.878], [0.329, 9.484, 23.163], [7.325, 0.352, 24.636], [8.638, 9.584, 15.388], [7.204, 8.457, 19.349], [0.27, 9.737, 20.987], [9.076, 1.648, 24.264], [5.579, 3.122, 22.88], [2.061, 0.543, 20.57], [5.582, 5.65, 22.688], [0.353, 7.046, 20.833], [9.189, 10.043, 18.904], [3.947, 3.383, 19.259], [5.89, 3.023, 13.012], [3.832, 0.349, 24.635], [2.082, 3.119, 22.875], [0.331, 2.792, 24.687], [9.075, 0.73, 20.578], [5.578, 0.399, 22.676], [3.831, 8.043, 24.692], [0.257, 4.525, 21.022], [2.081, 8.369, 22.878], [2.066, 9.75, 19.074], [5.582, 6.898, 24.274], [2.039, 7.248, 18.979], [5.547, 5.944, 20.596], [5.578, 1.644, 24.265], [5.948, 4.974, 15.639], [1.79, 1.898, 18.39], [0.322, 0.351, 24.634], [5.528, 0.664, 20.51], [5.585, 4.594, 19.095], [2.077, 5.906, 20.566], [5.53, 7.309, 19.076], [2.411, 0.198, 15.99], [0.452, 1.788, 20.706], [7.327, 5.602, 24.652], [9.079, 6.899, 24.274], [3.827, 2.791, 24.694], [3.83, 4.235, 23.168], [2.077, 0.396, 22.682], [3.889, 4.496, 21.019], [3.83, 5.601, 24.644], [3.777, 7.044, 20.813], [3.206, 9.104, 15.539], [6.852, 9.71, 15.983], [9.3, 10.475, 17.115], [2.121, 4.402, 19.194], [7.635, 3.686, 17.33], [7.206, 8.408, 17.227], [10.343, 7.809, 15.578], [10.232, 6.271, 16.587], [9.059, 2.222, 19.139], [9.245, 4.788, 18.914], [4.042, 4.76, 15.707], [9.348, 4.703, 16.988], [7.286, 1.766, 20.845], [7.453, 0.715, 16.924], [1.42, 2.086, 16.533], [9.044, 7.492, 19.138], [4.085, 3.416, 14.419], [3.896, 8.479, 17.115], [7.107, 3.385, 15.568], [1.782, 7.806, 15.271], [0.325, 3.606, 17.196], [5.523, 9.815, 19.07], [3.658, 1.787, 20.503]]}, "run_times": ["melt and quench of 2 cells with the learned potential PET-MAD, 64 runs (167 atoms): 2,304 to 5,700 s each on 4 vCPUs (AMD EPYC, Intel Xeon).", "r²SCAN relaxation, 128 runs (167 atoms): 124 to 1,288 s each on 16 vCPUs (AMD EPYC, Intel Xeon).", "HSE06 single point, 3 runs (167 atoms): 437 to 602 s each on 16 vCPUs (AMD EPYC)."]}